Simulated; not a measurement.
{"what": "The least recoil energy that knocks Ru off a surface, as in sputtering and in the ion step of plasma atomic layer etching", "surface": "bare Ru(0001), then modified (added O: 9 in the cell, or 11.9 per nm²)", "kick": "It's given to the Ru atom, along the outward normal.", "series": "Other records change the material, its ending, the modifier, its coverage, the kicked atoms or the angle.", "method": "Born–Oppenheimer molecular dynamics in plane-wave PAW DFT, with r²SCAN in VASP, a cutoff of 400 eV and no dipole correction. It has a shifted 2×2 mesh, Gaussian smearing of 0.2 eV, whose free energy it follows, and the PAW files O and Ru.", "search": "The kicked atoms are given one common velocity, and the rest start still, at 0 K. Velocity Verlet moves them on VASP's forces, with no thermostat and a time step that keeps each move under about 0.1 Å. As bonds stretch, the electrons are solved again from spin-polarised starts, and a lower state is taken. A trial near the threshold then goes back to about where that state became the lower. The energy that it still gains is added to the outward motion of the kicked atoms and their ligands. A trial ends once the leading atom has turned back, or has come clear, with whatever it carries, by 2.5 Å more than the covalent radii's sum and at least 4 Å, or by 0.8 Å less once it's over the whole slab and pulled by under 0.2 eV/Å. One that does neither in 1.6 ps or 700 steps, or that nears the slab's next image, counts as not leaving. One that is clear counts as leaving if it has energy to spare. That is its kinetic energy along the normal, less the binding that remains and the numerical drift of the total energy, of which a hot molecule, or one with atoms that weren't kicked, is charged only its rise's share. The binding comes from the slab and the fragment calculated apart, each neutral and as it stands. Kicks are tried until one that takes it off and one that doesn't lie within 6%. That assumes that a stronger kick never does less, which can fail where the atom runs into others or can take them with it. Where that seemed likely, a weaker kick was tried too.", "limits": "This is one site and one direction, and counts only the first flight. What leaves is taken to be neutral, and the electrons stay in their lowest state that was found. Their total spin is free to change, which a real flight may be too quick for, and would then cost more. There are no vibrations, which would spread the threshold, and no spin–orbit coupling, which would lower it for a heavy open-shell atom. It isn't the ion energy at which sputtering begins, since an ion passes on only part of its energy, and that has to be turned outwards.", "check_against_measurements": "Three thresholds in r²SCAN were checked against electron-beam damage. A threshold's largest part is the energy to free an atom, which was checked by 24 elements' cohesive energies, without zero-point or spin–orbit terms. In r²SCAN those are a mean of 0.36 eV (6%) off, and the differences between elements 0.51 eV (25%), of which 94% have the right sign. The three thresholds meet the marks that were set beforehand, but those differences miss theirs, of 20%, so a comparison between elemental solids is rough. Ru's own cohesive energy is 6.36 eV, 5.7% under the measured one (Kittel, 2005). Its bonds to other elements weren't checked.", "slab": "Ru₆₀O₉, over 76 Å². The slab was cut from the bulk crystal, with 5 atomic layers. The lowest 2 are held at the bulk's places. The modified layer is the lowest, in r²SCAN+rVV10 in our DFT code, of those that learned potentials proposed after 13,062 trial structures. A plasma leaves a layer that is less ordered, and often thicker. Its lattice is r²SCAN+rVV10's, from our DFT code. Its free atoms were relaxed in r²SCAN in VASP, to a largest force of 0.03 eV/Å.", "threshold_in_r²SCAN": {"eV": 9.91, "between_eV": [9.649, 10.18], "found": "as the middle of those two kicks, to within 2.7%", "the_Ru_leaves_just_above_it_as": "Ru", "ratio_to_the_frozen_removal_energy": 1.02}, "the_kicked_atoms": {"about": "In r²SCAN, before the kick. Bonds are judged by distance, up to 1.25 times the covalent radii's sum, but none is counted between a compound's cations, and only one for an H on a non-metal. Bader's charges scatter by about 0.1 e between like atoms.", "kicked_mass_Da": 101.1, "depth_of_the_Ru_under_the_highest_atom_Å": 1.2, "bonds_to_the_rest_Å": {"Ru–Ru": [2.69, 2.69, 2.69, 2.69, 2.69, 2.7, 2.7, 2.7, 2.7], "Ru–O": [1.97, 1.98, 1.98]}, "in_the_way": "Going straight, a kicked Ru would pass 1.57 Å from O 67. They're 1.97 Å apart at rest, and their covalent radii sum to 2.12. So it probably has to squeeze past, and the threshold may not be a measure of its bonds alone.", "Bader_charges_e": {"the_kicked_Ru": 0.71, "mean_of_the_atoms_that_hold_it": {"O": -0.74, "Ru": 0.32}}}, "frozen_removal_energy": {"about": "The energy to take the kicked atoms far away with every atom frozen, theirs and the slab's, as single points on the r²SCAN structure. The slab and the free atoms are each neutral, and each the lowest that a few starting spins led to. The other methods start from r²SCAN's electronic states, and only rVV10 has long-range dispersion. Nothing relaxes, so it's more than a desorption energy.", "eV": {"r²SCAN": 9.67, "r²SCAN+rVV10": 10.12, "PBEsol": 11.28, "RPBE": 8.54}, "the_methods": "agree that it costs energy", "spread_eV": 2.75, "spread_%_of_r²SCAN's": 28.4, "moments_in_r²SCAN_μB": {"free Ru": 4, "the slab that is left": 0.1}}, "trials_in_r²SCAN": [{"kick_eV": 8.619, "outcome": "the Ru turned back", "after_fs": 195, "steps_calculated": 76, "highest_rise_Å": 3.49, "gained_by_changes_of_spin_state_eV": 0.07, "drift_of_the_total_energy_%_of_the_kick": 1.4}, {"kick_eV": 9.649, "outcome": "the Ru turned back", "after_fs": 229, "steps_calculated": 86, "highest_rise_Å": 3.83, "drift_of_the_total_energy_%_of_the_kick": 0.6}, {"kick_eV": 10.18, "outcome": "Ru leaves", "after_fs": 206, "steps_calculated": 94, "highest_rise_Å": 4.73, "kinetic_energy_along_the_normal_eV": 0.65, "binding_that_remains_eV": 0.43, "spare_eV": 0.21, "drift_of_the_total_energy_%_of_the_kick": 0.1}, {"kick_eV": 12.03, "outcome": "Ru leaves", "after_fs": 163, "steps_calculated": 67, "highest_rise_Å": 4.93, "kinetic_energy_along_the_normal_eV": 2.33, "binding_that_remains_eV": 0.46, "spare_eV": 1.74, "gained_by_changes_of_spin_state_eV": 0.65, "drift_of_the_total_energy_%_of_the_kick": 1.1}, {"kick_eV": 13.84, "outcome": "Ru leaves", "after_fs": 141, "steps_calculated": 56, "highest_rise_Å": 4.78, "kinetic_energy_along_the_normal_eV": 3.07, "binding_that_remains_eV": 0.41, "spare_eV": 2.61, "gained_by_changes_of_spin_state_eV": 0.1, "drift_of_the_total_energy_%_of_the_kick": 0.3}], "least_energy_of_a_particle_that_could_give_the_kick": {"about": "By the kinematics of one elastic head-on collision, from the r²SCAN threshold. They hold only for one direct hit from behind the atom, as by an electron that has crossed a thin foil, and aren't thresholds for a plasma's ions.", "an_ion_eV": {"He": 67.6, "Ne": 17.9, "Ar": 12.2, "Kr": 10.0, "Xe": 10.1}, "an_electron_keV": 342.0}, "tests_of_the_method": {"The frozen removal energy in r²SCAN on a shifted 4×4 mesh": {"eV": 9.67, "difference_eV": 0.0, "difference_%": 0.0}, "The whole search in PBEsol, on the slab relaxed in it at the same lattice": {"eV": 11.67, "difference_eV": 1.76, "difference_%": 17.7, "between_eV": [11.41, 12.04]}, "The whole search in RPBE, on the slab relaxed in it at the same lattice": {"eV": 9.69, "difference_eV": -0.23, "difference_%": -2.3, "between_eV": [9.63, 10.16], "note": "The kicks that were tried don't resolve this difference."}}, "structure": {"about": "In Å, with atoms counted from 0.", "cell": [[9.343, 0.0, 0.0], [-4.671, 8.091, 0.0], [0.0, 0.0, 23.7]], "symbols": ["Ru", "Ru", "Ru", "Ru", "Ru", "Ru", "Ru", "Ru", "Ru", "Ru", "Ru", "Ru", "Ru", "Ru", "Ru", "Ru", "Ru", "Ru", "Ru", "Ru", "Ru", "Ru", "Ru", "Ru", "Ru", "Ru", "Ru", "Ru", "Ru", "Ru", "Ru", "Ru", "Ru", "Ru", "Ru", "Ru", "O", "O", "O", "Ru", "Ru", "Ru", "Ru", "Ru", "Ru", "Ru", "Ru", "Ru", "Ru", "Ru", "Ru", "O", "O", "Ru", "Ru", "Ru", "Ru", "Ru", "Ru", "Ru", "Ru", "Ru", "Ru", "Ru", "Ru", "O", "O", "O", "O"], "positions": [[-1.557, 5.394, 2.0], [3.114, 0.0, 2.0], [0.779, 1.348, 2.0], [0.779, 4.045, 2.0], [0.779, 6.742, 2.0], [3.114, 2.697, 2.0], [3.114, 5.394, 2.0], [7.786, 0.0, 2.0], [5.45, 1.348, 2.0], [5.45, 4.045, 2.0], [-3.893, 6.742, 2.0], [-1.557, 2.697, 2.0], [-0.779, 4.045, 4.126], [-0.779, 6.742, 4.126], [1.557, 0.0, 4.126], [1.557, 2.697, 4.126], [1.557, 5.394, 4.126], [3.893, 1.348, 4.126], [3.893, 4.045, 4.126], [3.893, 6.742, 4.126], [6.228, 0.0, 4.126], [6.228, 2.697, 4.126], [-3.114, 5.394, 4.126], [-0.779, 1.348, 4.126], [-1.559, 5.391, 6.28], [3.108, -0.004, 6.229], [0.778, 1.341, 6.229], [0.781, 4.05, 6.227], [-0.782, 4.046, 8.388], [-0.776, 6.748, 8.389], [1.56, 0.007, 8.435], [1.558, 2.695, 8.387], [-1.56, 5.39, 10.578], [3.079, -0.001, 10.555], [0.795, 1.318, 10.556], [0.79, 4.067, 10.542], [3.903, 1.339, 11.777], [-0.775, 6.75, 11.777], [1.542, 2.702, 11.777], [3.113, 2.695, 6.28], [7.779, -2.701, 6.229], [5.45, -1.356, 6.229], [5.453, 1.353, 6.227], [3.889, 1.349, 8.387], [3.896, 4.051, 8.388], [6.231, -2.691, 8.436], [6.23, -0.003, 8.387], [3.111, 2.693, 10.578], [7.75, -2.697, 10.555], [5.467, -1.379, 10.555], [5.462, 1.37, 10.541], [8.575, -1.359, 11.777], [3.897, 4.053, 11.777], [7.784, -0.002, 6.28], [12.45, -5.398, 6.229], [10.121, -4.053, 6.229], [10.124, -1.344, 6.227], [8.561, -1.348, 8.387], [8.567, 1.354, 8.388], [10.903, -5.388, 8.435], [10.901, -2.699, 8.387], [7.783, -0.004, 10.578], [12.422, -5.394, 10.555], [10.138, -4.076, 10.555], [10.133, -1.327, 10.541], [13.246, -4.055, 11.777], [8.568, 1.356, 11.777], [10.885, -2.692, 11.777], [6.213, 0.005, 11.777]], "held_atoms": [0, 1, 2, 3, 4, 5, 6, 7, 8, 9, 10, 11, 12, 13, 14, 15, 16, 17, 18, 19, 20, 21, 22, 23], "kicked_atoms": [32], "direction_of_the_kick": [0, 0, 1], "moves_of_over_0.2_Å_by_the_end_of_the_trial_at_10.18_eV": {"Ru 32": [0.0, 0.0, 4.73], "O 37": [-0.08, -0.14, -0.19], "O 65": [-0.09, 0.15, -0.18], "O 67": [0.18, -0.01, -0.17]}}, "run_times": ["r²SCAN relaxation in VASP (69 atoms): 2,012 s on 32 vCPUs (AMD EPYC).", "single point in VASP (r²SCAN), 7 runs (68 to 69 atoms): 291 to 1,389 s each on 32 vCPUs (AMD EPYC, Intel Xeon).", "single points of a free atom or molecule in VASP, in several spin states (r²SCAN) (1 atoms): 631 s on 16 vCPUs (AMD EPYC).", "a leg of a r²SCAN trajectory in VASP, 26 runs (69 atoms): 2,288 to 12,519 s each on 32 vCPUs (AMD EPYC, Intel Xeon).", "PBEsol relaxation in VASP (69 atoms): 637 s on 32 vCPUs (AMD EPYC).", "a leg of a PBEsol trajectory in VASP, 5 runs (69 atoms): 920 to 9,074 s each on 32 vCPUs (AMD EPYC, Intel Xeon).", "single point in VASP (PBEsol), 3 runs (68 atoms): 459 to 793 s each on 32 vCPUs (AMD EPYC, Intel Xeon).", "single points of a free atom or molecule in VASP, in several spin states (PBEsol) (1 atoms): 289 s on 16 vCPUs (AMD EPYC).", "RPBE relaxation in VASP (69 atoms): 849 s on 32 vCPUs (AMD EPYC).", "a leg of a RPBE trajectory in VASP, 3 runs (69 atoms): 5,057 to 9,559 s each on 32 vCPUs (AMD EPYC).", "single point in VASP (RPBE), 2 runs (68 atoms): 429 to 558 s each on 32 vCPUs (AMD EPYC, Intel Xeon).", "single points of a free atom or molecule in VASP, in several spin states (RPBE) (1 atoms): 276 s on 16 vCPUs (AMD EPYC).", "single points in VASP (r²SCAN, r²SCAN+rVV10, PBEsol, RPBE), 2 runs (68 to 69 atoms): 402 to 499 s each on 32 vCPUs (AMD EPYC).", "single points of a free atom or molecule in VASP, in several spin states (r²SCAN, r²SCAN+rVV10, PBEsol, RPBE) (1 atoms): 620 s on 16 vCPUs (AMD EPYC).", "r²SCAN single point in VASP, with Bader's charges by critic2 (69 atoms): 343 s on 32 vCPUs (Intel Xeon)."]}